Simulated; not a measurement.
{"formula": "MgIn2GeN4", "space_group": "I-42m", "property": "Seebeck coefficient against doping and temperature", "of": {"carriers": "holes"}, "method": {"name": "Boltzmann equation at a constant relaxation time, on r²SCAN's bands with spin–orbit coupling", "program": "The DFT code and BoltzTraP2 26.3.1", "known_error": "In our only tests with gaps over 1 eV in r²SCAN, on three oxides and TiCoSb, whose gaps reach 2.2 eV, it fell short of all 14 measured coefficients, typically by a third."}, "notes": ["BoltzTraP2 interpolated the bands from 150 k-points that symmetry leaves distinct, and misses further points near the edges by about 1 meV.", "Each mass is that of one parabolic band with as many holes and the same conductivity or Seebeck coefficient.", "The values without an axis are for grains of all orientations side by side.", "While one sign of carrier conducts, the coefficient depends on how the relaxation time changes with energy, and not on its length. The second set of values has scattering in proportion to the density of states, which in doped crystals missed measurements by more, nearly always falling short, and sometimes had the wrong sign.", "Doping only moves the Fermi level in the static crystal's bands, which is crude at 10²¹ per cm³. Phonon drag and polarons are left out, and whether the crystal can be so doped or so heated isn't calculated.", "The remaining notes are on the crystal's structure and ground state.", "The gap in r²SCAN is typically 20 to 30% too narrow, by our tests."], "caution": "Some of these results are doubtful; see the notes after them.", "structure": {"cell": {"a": 4.838, "c": 9.295}, "sites": [["Mg", "2a", 0, 0, 0], ["In", "4d", 0, 0.5, 0.25], ["Ge", "2b", 0, 0, 0.5], ["N", "8i", 0.2295, 0.2295, 0.3891]], "relaxed_in": "r²SCAN", "starting_structure": "a calculated one from the Alexandria database"}, "values": {"net_doping_per_cm3": [1e+18, 1e+19, 1e+20, 1e+21], "seebeck_coefficient_microvolt_per_K": {"300 K": [595, 398, 212, 102], "600 K": [732, 535, 342, 180], "900 K": [796, 610, 413, 229]}, "seebeck_coefficient_with_scattering_by_density_of_states_microvolt_per_K": {"300 K": [521, 325, 142, 29], "600 K": [626, 428, 235, 79], "900 K": [96, 493, 306, 132]}, "seebeck_coefficient_by_axis_microvolt_per_K": {"a": {"300 K": [597, 400, 213, 98], "600 K": [729, 531, 338, 175], "900 K": [790, 604, 408, 224]}, "c": {"300 K": [590, 393, 208, 111], "600 K": [739, 541, 349, 191], "900 K": [808, 620, 423, 239]}}, "conductivity_over_relaxation_time_1e18_per_ohm_m_s": {"300 K": [0.023, 0.23, 2.2, 19], "600 K": [0.019, 0.19, 1.9, 18], "900 K": [0.017, 0.17, 1.6, 15]}, "conductivity_over_relaxation_time_by_axis_1e18_per_ohm_m_s": {"a": {"300 K": [0.023, 0.23, 2.2, 19], "600 K": [0.019, 0.19, 1.9, 17], "900 K": [0.016, 0.16, 1.6, 15]}, "c": {"300 K": [0.023, 0.23, 2.2, 19], "600 K": [0.02, 0.2, 2.0, 18], "900 K": [0.018, 0.18, 1.8, 17]}}, "undoped_seebeck_coefficient_microvolt_per_K": {"900 K": -536}, "undoped_seebeck_coefficient_with_scattering_by_density_of_states_microvolt_per_K": {"900 K": -647}, "undoped_seebeck_coefficient_by_axis_microvolt_per_K": {"a": {"900 K": -547}, "c": {"900 K": -511}}, "undoped_conductivity_over_relaxation_time_1e18_per_ohm_m_s": {"900 K": 0.0045}, "undoped_conductivity_over_relaxation_time_by_axis_1e18_per_ohm_m_s": {"a": {"900 K": 0.0046}, "c": {"900 K": 0.0041}}, "undoped_carriers_of_each_sign_per_cm3": {"900 K": 2.6e+16}, "fermi_level_below_the_valence_band_top_eV": {"300 K": [-0.11, -0.05, 0.02, 0.14], "600 K": [-0.29, -0.17, -0.05, 0.1], "900 K": [-0.51, -0.33, -0.15, 0.05]}, "conductivity_mass_in_electron_masses": {"300 K": [1.2, 1.2, 1.3, 1.5], "600 K": [1.4, 1.4, 1.5, 1.6], "900 K": [1.7, 1.7, 1.7, 1.8]}, "seebeck_mass_in_electron_masses": {"300 K": [2.2, 2.2, 2.3, 3.7], "600 K": [3.2, 3.2, 3.3, 4.0], "900 K": [3.8, 3.8, 3.8, 4.1]}, "highest_power_factor_over_relaxation_time_1e10_W_per_m_K2_s": {"300 K": 20, "600 K": 57, "900 K": 81}, "doping_at_that_power_factor_per_cm3": {"300 K": 1e+21, "600 K": 1e+21, "900 K": 1e+21}, "seebeck_coefficient_at_that_power_factor_microvolt_per_K": {"300 K": 102, "600 K": 180, "900 K": 229}, "gap_of_these_bands_eV": 1.24}, "ground_state": {"method": "r²SCAN", "program": "dft", "energy_above_hull_meV_per_atom": 40, "magnetic_order": "none"}, "notes_on_the_results": {"notes": ["The undoped crystal's own electrons and holes change the coefficient by 10 μV/K or more up to 10¹⁸ per cm³ at 900 K, and the second set's often at heavier doping and lower temperature too. Those values hang on the gap, and on giving electrons and holes the same relaxation time. r²SCAN usually makes a gap too narrow. HSE06 gives these bands a gap of 1.94 eV.", "The bands have a gap of 1.24 eV, against a gap of 1.24 eV without spin–orbit coupling.", "Within 0.3 eV of their top, the valence bands have maxima at Γ (one valley, shared by 2 bands), at the zone-boundary point k = (0.5, 0.5, 0) (2 valleys, 0.25 eV lower) and at Γ (one valley, 0.29 eV lower). Here k is in the reciprocal axes of the conventional cell. Valleys with a barrier of under 15 meV between them count as one.", "The undoped values hang on the gap, and the coefficient above all on the assumption that electrons and holes have the same relaxation time. At 900 K they hold only for a perfect crystal, since a real one's defects can outnumber so few carriers. At 300 and 600 K the gap is too wide for the sums to give them.", "The highest power factor is sought among the dopings of 10¹⁷ to 10²¹ per cm³ that give the coefficient the carriers' own sign, and leave the Fermi level within 0.5 eV of the gap. At 300, 600 and 900 K it is still rising at one of those limits."]}, "run_times": {"this_property": ["r²SCAN+SOC single point with band energies, 2 runs (8 atoms, 75 k-points): 10 s (bands at 48 k-points) and 10 s (bands at 92 k-points) on 16 vCPUs (Intel Xeon).", "r²SCAN+SOC single point with band energies, 2 runs (8 atoms, 75 k-points): 11 s (bands at 3 k-points) and 23 s (bands at 31 k-points) on 4 vCPUs (Intel Xeon).", "BoltzTraP2, band interpolation and Boltzmann transport (8 atoms, 12 bands, 150 irreducible k-points): 26 s on 4 vCPUs (AMD EPYC).", "BoltzTraP2, band interpolation and search for valleys (8 atoms, 12 bands, 150 irreducible k-points): 23 s on 4 vCPUs (AMD EPYC).", "Together these used 11 vCPU-minutes."]}}